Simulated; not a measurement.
{"material": "amorphous Si₃₉Se₆₁", "family": "infrared chalcogenide glasses", "design": {"base": "Se", "second": "Si", "second_percent": 39, "third": null, "third_percent": 0, "fourth": null, "fourth_percent": 0}, "nominal_atomic_percent": {"Se": 61.0, "Si": 39.0}, "method": "One cell of this glass, which learned potentials quenched from the melt and DFT then relaxed. One cell's values scatter about the glass's. The melts were cooled under a load, which was chosen to bring six trial glasses near their measured densities. So fast a quench leaves more disorder than a real glass has, and the composition may really crystallise or unmix. VASP then calculated the cells in r²SCAN+rVV10 at one k-point, without spin. A cell counts as relaxed if no force is over 0.15 eV/Å. A learned potential proposes how the ions follow a strain or a field, and directions in which it slides are pinned. That can leave one cell's modulus a fifth too high. The moduli are Voigt's averages, an upper bound. Neighbours are counted within 0.4 Å of the sum of their covalent radii but not across four-membered rings, and their means are over the atoms. The mean bond length averages each kind of bond's median. The formation energy is from the elements' crystals and molecules, whose runs had their own cutoff and k-meshes, with no correction. The electrons' responses are plain r²SCAN's. The spectrum is of independent electrons on a finer mesh, with the empty bands raised by HSE06's shift. Tauc's line is fitted where α is 100,000 to 400,000 per cm. The index is at 1550 nm, from that spectrum alone. The index leaves out the defects' absorption, below the Tauc gap or under 0.25 eV in r²SCAN. A nearly gapless cell's index can be a fifth from the others'.", "check_against_measurements": {"summary": "Against measurements on chalcogenide films and glasses, this method's mean error, and its root-mean-square error in a change, were: density 3% low and 4% (32 cases, and 1 with no value); Young's modulus 14% low and 20% (32 cases); index 7% high and 11% (18 cases); dielectric constant κ 4% high and 24% (8 cases, and 2 with no value); Tauc gap 22% low and 29% (27 cases). Over amorphous materials of all sorts, they were 1% high and 2% for 50 bond lengths, and 1% high and 13% for 53 coordination numbers. Between like materials the Tauc gap did no better than predicting no change. There were too few cases to judge dielectric constant κ. No formation energy or thermal conductivity was compared.", "properties": {"density": {"bar": "met", "least_change_taken_as_resolved": "10%"}, "Young's modulus": {"bar": "missed, with an error in a change of 20%, against a bar of 13% and 44% for predicting no change", "least_change_taken_as_resolved": "22%"}, "refractive index": {"bar": "missed, with an error in a change of 11%, against a bar of 3.5% and 22% for predicting no change", "least_change_taken_as_resolved": "13%"}, "mean bond length": {"bar": "missed, with an error in a change of 2.7% among films, against a bar of 2% and 22% for predicting no change", "least_change_taken_as_resolved": "4%"}, "mean coordination number": {"bar": "missed, with an error in a change of 13% (15% among films), against a bar of 10% and 69% for predicting no change", "least_change_taken_as_resolved": "17%"}}, "failed": {"Tauc gap, between like materials": "an error in a change of 29%, against a bar of 9% and 24% for predicting no change"}}, "atoms_in_the_cell": {"Se": 61, "Si": 39}, "density_g_per_cm3": 3.157, "youngs_modulus_gpa": 15.778, "mean_coordination": 2.78, "mean_bond_length_angstrom": 2.299, "formation_energy_ev_per_atom": -0.358, "static_dielectric_constant": 6.04, "refractive_index": 2.16, "tauc_gap_ev": 2.589, "bulk_modulus_gpa": 13.037, "shear_modulus_gpa": 6.077, "electronic_dielectric_constant": 4.645, "hse06_gap_between_levels_at_gamma_ev": 1.268, "failures": [], "structure_from_the_learned_potential": {"cubic_cell_side_angstrom": 14.535, "positions_angstrom": {"Se": [[7.711, 2.296, 2.252], [10.804, 12.659, 5.344], [6.711, 12.437, 10.975], [13.595, 14.491, 6.529], [11.689, 4.953, 3.968], [5.511, 2.314, 9.846], [4.189, 5.629, 5.287], [2.008, 12.592, 6.933], [12.695, 8.282, 12.221], [13.876, 10.683, 5.464], [8.2, 5.82, 2.751], [9.829, 8.212, 4.847], [6.201, 12.037, 0.271], [6.361, 8.975, 3.707], [10.746, 6.73, 9.164], [1.465, 0.251, 9.714], [9.289, 12.546, 8.297], [5.496, 12.824, 7.824], [5.337, 9.489, 12.174], [9.671, 2.253, 13.83], [10.891, 5.323, 12.743], [13.668, 5.141, 10.221], [2.017, 0.382, 4.287], [0.61, 5.682, 0.859], [10.544, 1.631, 4.817], [4.835, 0.43, 1.792], [1.589, 7.684, 9.457], [3.555, 9.426, 1.279], [2.758, 7.466, 12.783], [1.958, 12.746, 1.504], [9.927, 10.272, 10.909], [6.483, 1.032, 13.133], [0.403, 12.816, 12.393], [11.703, 7.375, 1.386], [13.14, 13.4, 2.922], [6.025, 7.099, 0.44], [4.045, 9.448, 7.108], [0.594, 7.956, 3.79], [9.085, 8.314, 13.833], [4.509, 12.026, 4.168], [4.055, 4.035, 1.802], [9.047, 4.797, 6.299], [14.467, 1.631, 1.454], [5.592, 4.844, 12.698], [10.858, 10.899, 1.722], [8.579, 1.708, 8.067], [2.325, 4.313, 11.051], [8.036, 13.212, 3.143], [6.051, 0.885, 5.347], [3.03, 11.335, 10.264], [0.828, 4.115, 4.277], [12.394, 3.489, 7.477], [14.312, 2.179, 12.52], [4.993, 6.14, 9.088], [8.085, 4.68, 10.249], [2.902, 0.855, 13.332], [13.218, 7.286, 6.834], [1.919, 4.109, 7.836], [13.891, 11.44, 9.233], [11.515, 0.463, 10.233], [11.411, 13.369, 13.419]], "Si": [[9.901, 8.841, 1.463], [7.809, 2.418, 10.094], [12.583, 5.642, 8.278], [6.671, 0.495, 3.13], [8.515, 1.27, 12.075], [1.836, 8.815, 7.456], [4.909, 7.851, 2.278], [9.037, 10.478, 12.975], [5.82, 4.492, 10.456], [1.99, 5.236, 5.878], [0.645, 14.317, 2.544], [10.183, 0.128, 8.406], [9.902, 12.044, 14.499], [1.323, 2.226, 14.245], [8.361, 8.066, 3.092], [11.993, 6.405, 11.036], [4.455, 8.409, 13.97], [0.856, 7.275, 5.981], [11.292, 7.318, 13.693], [1.115, 0.421, 11.964], [6.798, 11.093, 12.836], [8.947, 12.295, 10.503], [9.72, 5.95, 4.47], [3.589, 11.459, 8.066], [5.235, 13.403, 5.718], [11.308, 0.124, 6.344], [3.389, 13.69, 2.959], [3.359, 5.267, 12.84], [2.37, 4.304, 0.231], [8.094, 13.279, 0.838], [10.013, 14.007, 11.683], [1.078, 12.586, 10.231], [0.566, 10.862, 7.383], [1.344, 5.954, 2.982], [7.988, 1.083, 0.306], [10.964, 3.681, 5.724], [2.762, 5.701, 9.294], [3.678, 5.944, 3.068], [13.053, 12.786, 5.115]]}}, "structure_relaxed_by_dft": {"cubic_cell_side_angstrom": 14.596, "positions_angstrom": {"Se": [[7.781, 2.233, 2.27], [10.875, 12.726, 5.384], [6.676, 12.45, 10.983], [13.688, 14.522, 6.546], [11.759, 4.961, 3.927], [5.586, 2.313, 9.865], [4.206, 5.699, 5.267], [2.021, 12.662, 6.959], [12.667, 8.337, 12.191], [13.931, 10.716, 5.539], [8.24, 5.827, 2.762], [9.908, 8.238, 4.786], [6.147, 12.106, 0.242], [6.41, 9.062, 3.667], [10.783, 6.641, 9.179], [1.508, 0.246, 9.764], [9.23, 12.71, 8.314], [5.605, 12.742, 7.739], [5.255, 9.541, 12.24], [9.708, 2.215, 13.881], [11.008, 5.32, 12.817], [13.761, 5.184, 10.257], [1.982, 0.325, 4.261], [0.598, 5.687, 0.899], [10.676, 1.645, 4.847], [4.889, 0.493, 1.954], [1.627, 7.738, 9.516], [3.548, 9.441, 1.285], [2.76, 7.438, 12.862], [2.047, 12.809, 1.435], [9.886, 10.327, 10.933], [6.511, 1.063, 13.176], [0.403, 12.901, 12.437], [11.713, 7.412, 1.338], [13.226, 13.374, 2.91], [6.04, 7.121, 0.441], [4.015, 9.505, 7.129], [0.619, 8.009, 3.849], [9.091, 8.322, 13.856], [4.644, 12.239, 4.277], [4.046, 4.092, 1.788], [9.187, 4.847, 6.324], [14.436, 1.478, 1.349], [5.556, 4.791, 12.802], [10.807, 10.923, 1.662], [8.773, 1.861, 8.129], [2.329, 4.32, 11.078], [8.097, 13.202, 3.09], [6.539, 0.809, 5.505], [3.002, 11.361, 10.273], [0.854, 4.186, 4.332], [12.557, 3.519, 7.447], [14.413, 2.213, 12.545], [5.041, 6.169, 9.215], [8.103, 4.694, 10.435], [2.921, 0.879, 13.404], [13.282, 7.331, 6.898], [2.005, 4.17, 7.867], [13.943, 11.515, 9.283], [11.594, 0.394, 10.294], [11.385, 13.321, 13.419]], "Si": [[9.886, 8.845, 1.442], [7.879, 2.433, 10.145], [12.674, 5.647, 8.301], [6.734, 0.455, 3.317], [8.54, 1.269, 12.13], [1.856, 8.88, 7.509], [4.944, 7.907, 2.281], [8.97, 10.494, 12.99], [5.833, 4.479, 10.553], [2.024, 5.314, 5.918], [0.691, 14.295, 2.506], [10.259, 0.166, 8.452], [9.824, 12.068, 14.516], [1.302, 2.199, 14.332], [8.372, 8.076, 3.086], [12.041, 6.394, 11.061], [4.452, 8.421, 14.042], [0.861, 7.336, 6.045], [11.318, 7.362, 13.703], [1.151, 0.435, 12.008], [6.735, 11.152, 12.872], [8.918, 12.365, 10.514], [9.797, 5.968, 4.451], [3.703, 11.599, 8.078], [4.585, 13.999, 5.96], [11.403, 0.117, 6.385], [3.468, 13.643, 3.022], [3.329, 5.229, 12.91], [2.328, 4.284, 0.248], [8.054, 13.326, 0.834], [10.017, 14.057, 11.698], [1.09, 12.632, 10.273], [0.591, 10.93, 7.448], [1.357, 6.009, 3.011], [8.002, 1.072, 0.329], [11.086, 3.704, 5.719], [2.8, 5.759, 9.358], [3.685, 6.008, 3.052], [13.136, 12.82, 5.12]]}}, "run_times": ["melt and quench on a learned NEP in LAMMPS, and an anneal on PET-MAD-S 1.6, 6 runs (100 atoms): 1,031 to 1,505 s each on 4 vCPUs (AMD EPYC).", "r²SCAN+rVV10 relaxation in VASP, 6 runs (100 atoms): 399 to 1,970 s each on 16 vCPUs (AMD EPYC, Intel Xeon).", "r²SCAN response to a field in VASP, 4 runs (100 atoms): 1,437 to 5,219 s each on 16 vCPUs (AMD EPYC, Intel Xeon).", "r²SCAN+rVV10 force constants in VASP, 4 runs (100 atoms): 673 to 1,592 s each on 16 vCPUs (AMD EPYC, Intel Xeon).", "r²SCAN+rVV10 elastic constants in VASP, 6 runs (100 atoms): 1,010 to 1,741 s each on 16 vCPUs (AMD EPYC).", "HSE06 levels in VASP, 4 runs (100 atoms): 133 to 273 s each on 16 vCPUs (AMD EPYC).", "r²SCAN optical spectrum in VASP, 4 runs (100 atoms): 371 to 1,166 s each on 16 vCPUs (AMD EPYC)."]}